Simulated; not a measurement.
{"material": "amorphous SiO₂/largely crystalline HfO₂ with an oxide layer of 75% Na and 25% Li", "family": "dipole layers between amorphous silica and largely crystalline hafnia", "design": {"dopant": "Li", "codopant": "Na", "share": 75}, "added_cations_1e14_per_cm2": {"Li": 1.81, "Na": 5.44}, "method": "Learned potentials made this structure. NEP89 quenched the two films, and PET-MAD relaxed them, and then, with every mass set to 25 u, melted the middle of the stack at 5000 K, held it at 3200 K for 4.5 ps, cooled it to 1400 K in 9 ps and then to 100 K, and relaxed it. r²SCAN at 500 eV (PAW, Γ point, dipole correction) then relaxed it for up to 12 steps, towards 0.12 eV/Å. Atoms tagged 0 stayed where the potentials put them, and those tagged 2 moved as one body. The undoped stacks' and crystalline oxides' values were calculated beforehand in the DFT code, with the same PAW files. A threshold shift is the vacuum step of a blank, which is the same stack with a layer of HfO₂, less this stack's.", "check_against_measurements": "This method missed its check: for six elements, differences between mean shifts were 0.32 V off, where 0.25 was allowed and predicting no change gives 0.44. That supports a large change's direction, and not its size. The other quantities are unchecked. No measured shift was compared for Li. No measured shift was compared for Na.", "limits": "There is no silicon channel, gate metal or fixed charge, and the layer was put at the interface by hand. The potentials have no explicit long-range electrostatics. PET-MAD's energies favour large dipoles more than r²SCAN's do, so it probably exaggerates differences between layers. The slab's free faces can set its gap. The melt's height is fixed by an assumed volume for each oxide, which the added thickness mostly repeats.", "note": "This is one small glass. Its step scatters from glass to glass by 0.6 to 1.2 V, depending on the layer, so only the mean of many is a prediction. A state's shares are as the DFT code divides it among the atoms, and another division would give other shares.", "zero_of_the_shifts": "The blank only adds HfO₂ to HfO₂, which should shift nothing, yet its vacuum step lies 0.26 ± 0.05 V from that of the stack with no layer, for an unknown cause. So the zero of these shifts is unsure by about that much, and those from the blank were mostly more negative than the measured ones.", "threshold_shift_of_all_cells_V": {"mean": -1.454, "standard_error": 0.088, "cells": 125, "mean_from_the_stack_with_no_layer": -1.189}, "r2SCAN": {"vacuum_step_hafnia_less_silica_eV": -1.257, "slab_gap_eV": 3.246, "highest_filled_state_shares": {"O": 0.95, "Si": 0.05, "Hf": 0.0, "Na": 0.0, "Li": 0.0}, "lowest_empty_state_shares": {"O": 0.5, "Si": 0.01, "Hf": 0.29, "Na": 0.19, "Li": 0.01}, "threshold_shift_V": -0.403, "largest_force_left_eV_per_angstrom": 0.11, "dopants": {"Li": {"effective_coordination_number": 3.62, "oxygen_bond_angstrom": 1.938, "share_of_its_oxygens_on_Si": 0.5, "share_of_its_oxygens_on_Hf": 0.75}, "Na": {"effective_coordination_number": 3.82, "oxygen_bond_angstrom": 2.366, "share_of_its_oxygens_on_Si": 0.6, "share_of_its_oxygens_on_Hf": 0.6}}, "Si_O_Si_bridges": 43, "oxygens_on_one_Si": 10, "O_O_bonds": 0}, "structure_from_the_learned_potentials": {"cell_angstrom": [10.5, 10.5, 28.0], "elements": "O O O O O O Si O O O O Si O Si O O O O O O Si Si O O O Si O O Si Si O O Si O O O Si Si O O O Si O Si O Si O O O O O Si Si Si O O Si Si O Si O Si O Si O O O Si O O O Si O Hf Hf O O Hf O Hf Hf O O Hf O O Hf O O O O O Hf Hf Hf O O O O O O Hf O Hf O O O Hf O Hf O Hf Hf Hf O O Hf O O O O O O Hf O O O O O O O O Hf O O O Hf Hf O O Hf Hf O O Na O Na Na Na O Na O O Li Li Na", "tags": "011100101001001010101011100101000010110010110100011001110010010011011101122211221122222221111111222122221222111221111121211112221121122121222111111111111111", "positions_angstrom": [[5.513, 0.102, 5.558], [9.614, 0.568, 9.775], [10.5, 6.413, 12.201], [6.195, 7.042, 10.384], [1.048, 9.253, 6.322], [4.401, 6.578, 8.447], [4.327, 3.62, 9.731], [0.268, 1.223, 5.517], [5.674, 0.886, 12.549], [9.171, 1.807, 7.504], [7.974, 6.078, 5.389], [3.715, 7.95, 15.857], [6.774, 4.021, 6.368], [9.333, 6.546, 8.131], [3.899, 6.501, 15.219], [2.059, 8.61, 8.636], [9.698, 8.732, 11.051], [5.366, 3.629, 8.449], [9.302, 6.506, 9.759], [2.837, 3.448, 9.009], [5.103, 7.686, 9.374], [8.251, 4.642, 6.168], [4.52, 4.82, 10.718], [8.028, 6.924, 12.107], [2.4, 8.728, 15.49], [6.03, 10.327, 8.573], [4.247, 4.987, 6.405], [6.401, 0.017, 10.115], [10.263, 1.562, 8.656], [2.484, 8.649, 10.19], [8.074, 7.434, 7.576], [4.642, 2.486, 6.15], [9.298, 1.867, 5.883], [9.106, 3.44, 5.446], [2.045, 10.024, 10.907], [2.879, 0.58, 6.058], [6.529, 10.311, 11.712], [1.548, 6.017, 11.736], [4.71, 0.629, 8.032], [7.489, 8.835, 5.462], [0.062, 0.525, 12.225], [4.408, 0.924, 6.442], [1.9, 7.33, 10.867], [1.694, 0.731, 11.94], [7.22, 0.104, 7.519], [5.454, 2.494, 11.99], [5.75, 8.758, 8.335], [9.016, 5.047, 7.557], [2.831, 7.26, 6.501], [1.831, 2.195, 11.215], [2.4, 0.804, 13.344], [1.318, 0.357, 6.438], [1.547, 7.996, 7.228], [1.603, 3.337, 10.065], [5.634, 4.27, 15.264], [1.334, 4.741, 10.776], [7.268, 7.373, 6.143], [4.265, 6.544, 6.825], [8.118, 0.114, 11.982], [5.257, 3.793, 6.836], [1.049, 0.831, 7.975], [6.416, 7.242, 12.003], [5.643, 7.14, 6.182], [7.098, 10.354, 5.907], [4.7, 2.241, 10.556], [4.09, 8.544, 10.295], [0.276, 7.023, 7.511], [9.515, 10.324, 11.2], [5.676, 6.298, 13.044], [0.219, 2.952, 9.31], [8.124, 0.929, 5.245], [9.398, 7.149, 11.269], [7.634, 2.323, 16.906], [0.493, 1.971, 22.324], [0.494, 7.226, 22.322], [5.746, 3.124, 22.746], [3.952, 4.318, 17.423], [5.99, 3.657, 17.089], [9.247, 8.376, 22.747], [9.244, 9.811, 21.218], [0.513, 0.891, 18.555], [9.266, 10.04, 19.151], [2.238, 8.374, 22.748], [7.493, 7.227, 22.327], [7.493, 0.722, 20.738], [3.993, 0.722, 20.736], [2.244, 4.56, 21.225], [5.744, 8.375, 22.755], [9.244, 5.933, 22.696], [9.247, 2.042, 18.872], [5.625, 10.075, 18.98], [5.607, 2.04, 18.408], [4.222, 4.973, 13.908], [4.127, 5.946, 18.622], [7.419, 0.996, 18.55], [5.859, 7.228, 18.848], [7.497, 3.448, 20.931], [3.993, 5.973, 20.74], [0.496, 5.965, 20.743], [5.067, 8.905, 15.752], [0.495, 3.439, 20.933], [3.993, 7.224, 22.327], [5.74, 0.684, 22.692], [2.242, 9.809, 21.217], [7.724, 4.84, 17.034], [0.493, 8.689, 20.924], [2.246, 5.932, 22.697], [5.745, 4.564, 21.221], [2.479, 5.743, 12.983], [3.746, 1.078, 18.597], [7.636, 7.528, 16.993], [5.743, 9.812, 21.223], [9.247, 4.562, 21.224], [7.576, 6.142, 18.625], [4.418, 3.113, 13.066], [0.442, 7.47, 17.239], [0.395, 6.034, 18.587], [3.757, 7.649, 17.522], [2.241, 3.121, 22.754], [9.208, 7.289, 19.056], [3.994, 3.447, 20.936], [5.894, 4.755, 18.985], [0.51, 4.68, 17.063], [2.254, 3.268, 16.773], [2.242, 5.393, 19.102], [9.242, 0.681, 22.691], [3.994, 8.695, 20.938], [0.493, 0.715, 20.739], [3.359, 1.492, 16.654], [9.275, 4.731, 19.066], [7.492, 5.974, 20.743], [7.576, 10.02, 17.207], [5.998, 8.723, 17.508], [9.244, 3.123, 22.75], [5.742, 5.933, 22.695], [2.163, 2.284, 18.812], [7.494, 1.978, 22.32], [9.319, 8.731, 17.61], [7.493, 8.696, 20.936], [2.242, 0.679, 22.689], [3.992, 1.974, 22.321], [9.332, 3.417, 17.438], [2.623, 3.869, 14.953], [2.264, 10.142, 18.974], [6.868, 4.736, 10.31], [6.893, 3.16, 11.908], [4.3, 0.346, 14.512], [8.433, 2.159, 12.991], [1.315, 0.151, 15.194], [6.197, 8.839, 12.282], [1.43, 6.343, 15.089], [0.397, 2.186, 16.821], [0.216, 10.075, 17.066], [2.687, 2.644, 13.479], [1.766, 8.871, 17.312], [7.02, 6.128, 15.037]]}, "structure_after_r2SCAN": {"cell_angstrom": [10.5, 10.5, 28.0], "elements": "O O O O O O Si O O O O Si O Si O O O O O O Si Si O O O Si O O Si Si O O Si O O O Si Si O O O Si O Si O Si O O O O O Si Si Si O O Si Si O Si O Si O Si O O O Si O O O Si O Hf Hf O O Hf O Hf Hf O O Hf O O Hf O O O O O Hf Hf Hf O O O O O O Hf O Hf O O O Hf O Hf O Hf Hf Hf O O Hf O O O O O O Hf O O O O O O O O Hf O O O Hf Hf O O Hf Hf O O Na O Na Na Na O Na O O Li Li Na", "tags": "011100101001001010101011100101000010110010110100011001110010010011011101122211221122222221111111222122221222111221111121211112221121122121222111111111111111", "positions_angstrom": [[5.513, 0.102, 5.558], [9.634, 0.598, 9.795], [10.525, 6.434, 12.199], [6.255, 7.064, 10.331], [1.048, 9.253, 6.322], [4.401, 6.578, 8.447], [4.322, 3.634, 9.726], [0.268, 1.223, 5.517], [5.768, 0.958, 12.527], [9.171, 1.807, 7.504], [7.974, 6.078, 5.389], [3.918, 8.17, 15.684], [6.774, 4.021, 6.368], [9.333, 6.546, 8.131], [3.993, 6.691, 15.088], [2.059, 8.61, 8.636], [9.781, 8.762, 11.02], [5.366, 3.629, 8.449], [9.319, 6.523, 9.757], [2.837, 3.448, 9.009], [5.111, 7.685, 9.365], [8.251, 4.642, 6.168], [4.517, 4.86, 10.682], [8.087, 7.027, 12.096], [2.638, 9.013, 15.32], [6.03, 10.327, 8.573], [4.247, 4.987, 6.405], [6.457, 0.068, 10.093], [10.263, 1.562, 8.656], [2.509, 8.698, 10.175], [8.074, 7.434, 7.576], [4.642, 2.486, 6.15], [9.298, 1.867, 5.883], [9.106, 3.44, 5.446], [2.114, 10.114, 10.834], [2.879, 0.58, 6.058], [6.604, 10.378, 11.687], [1.57, 6.069, 11.691], [4.71, 0.629, 8.032], [7.489, 8.835, 5.462], [0.152, 0.531, 12.231], [4.408, 0.924, 6.442], [1.869, 7.421, 10.873], [1.766, 0.803, 11.89], [7.22, 0.104, 7.519], [5.548, 2.547, 11.946], [5.75, 8.758, 8.335], [9.016, 5.047, 7.557], [2.831, 7.26, 6.501], [1.802, 2.285, 11.203], [2.55, 0.915, 13.242], [1.318, 0.357, 6.438], [1.547, 7.996, 7.228], [1.581, 3.391, 10.029], [5.798, 4.504, 15.15], [1.32, 4.821, 10.7], [7.268, 7.373, 6.143], [4.265, 6.544, 6.825], [8.192, 0.14, 11.993], [5.257, 3.793, 6.836], [1.049, 0.831, 7.975], [6.485, 7.325, 11.932], [5.643, 7.14, 6.182], [7.098, 10.354, 5.907], [4.704, 2.273, 10.564], [4.109, 8.532, 10.304], [0.276, 7.023, 7.511], [9.587, 10.346, 11.216], [5.743, 6.384, 12.956], [0.207, 2.977, 9.275], [8.124, 0.929, 5.245], [9.454, 7.189, 11.249], [7.862, 2.592, 16.756], [0.721, 2.293, 22.151], [0.721, 7.548, 22.149], [5.974, 3.446, 22.572], [4.17, 4.597, 17.294], [6.209, 3.923, 16.957], [9.475, 8.698, 22.574], [9.472, 10.133, 21.045], [0.732, 1.173, 18.395], [9.476, 10.345, 18.972], [2.466, 8.695, 22.575], [7.721, 7.549, 22.154], [7.72, 1.044, 20.564], [4.22, 1.044, 20.562], [2.471, 4.882, 21.052], [5.972, 8.697, 22.582], [9.472, 6.255, 22.523], [9.467, 2.344, 18.725], [5.854, 10.358, 18.792], [5.831, 2.32, 18.259], [4.329, 5.1, 13.812], [4.345, 6.239, 18.455], [7.647, 1.269, 18.376], [6.084, 7.523, 18.656], [7.724, 3.77, 20.758], [4.221, 6.295, 20.567], [0.724, 6.286, 20.57], [5.312, 9.061, 15.53], [0.723, 3.761, 20.76], [4.22, 7.546, 22.154], [5.968, 1.006, 22.519], [2.47, 10.131, 21.044], [7.935, 5.115, 16.862], [0.721, 9.01, 20.751], [2.474, 6.253, 22.524], [5.973, 4.886, 21.048], [2.541, 5.81, 12.9], [3.975, 1.337, 18.433], [7.862, 7.802, 16.807], [5.971, 10.134, 21.05], [9.475, 4.884, 21.051], [7.8, 6.436, 18.444], [4.574, 3.21, 13.048], [0.669, 7.753, 17.063], [0.618, 6.328, 18.411], [3.967, 7.932, 17.356], [2.469, 3.443, 22.58], [9.427, 7.596, 18.884], [4.222, 3.769, 20.763], [6.124, 5.059, 18.819], [0.725, 4.963, 16.902], [2.459, 3.537, 16.677], [2.461, 5.685, 18.93], [9.47, 1.003, 22.518], [4.222, 9.017, 20.765], [0.72, 1.036, 20.566], [3.566, 1.744, 16.51], [9.494, 5.038, 18.891], [7.72, 6.296, 20.57], [7.797, 10.3, 17.024], [6.223, 8.995, 17.308], [9.472, 3.445, 22.577], [5.969, 6.255, 22.522], [2.401, 2.559, 18.676], [7.722, 2.3, 22.147], [9.536, 9.015, 17.442], [7.72, 9.017, 20.763], [2.47, 1.001, 22.516], [4.22, 2.296, 22.148], [9.547, 3.696, 17.284], [2.773, 4.03, 14.837], [2.484, 10.418, 18.823], [6.88, 4.752, 10.179], [6.986, 3.185, 11.758], [4.419, 0.498, 14.426], [8.615, 2.291, 12.827], [1.485, 0.408, 15.08], [6.236, 8.904, 12.22], [1.58, 6.619, 14.97], [0.612, 2.459, 16.691], [0.448, 10.352, 16.919], [2.823, 2.757, 13.391], [2.003, 9.149, 17.15], [7.174, 6.368, 14.889]]}, "run_times": ["melt and quench of 2 cells with the learned potential PET-MAD, 64 runs (156 atoms): 2,071 to 7,393 s each on 4 vCPUs (AMD EPYC, Intel Xeon).", "r²SCAN relaxation, 126 runs (156 atoms): 105 to 1,042 s each on 16 vCPUs (AMD EPYC, Intel Xeon).", "HSE06 single point, 4 runs (156 atoms): 309 to 415 s each on 16 vCPUs (AMD EPYC)."]}